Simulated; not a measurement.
{"formula": "AcZrSbO6", "space_group": "P-31c", "property": "band gap", "method": {"name": "HSE06, without phonons or spin–orbit coupling, but for the values that name the coupling", "program": "dft", "known_error": "In our tests on crystals other than halides to which it gave 4 to 6 eV, HSE06 missed 14 measured band gaps by 0.4 eV on average, nearly always too narrow, and 28 edges of absorption by as much, either way."}, "notes": ["The change that spin–orbit coupling makes to the gap is from HSE06 made self-consistent with it."], "values": {"band_gap_eV": 5.18, "gap_type": "direct", "valence_top_at": "Γ", "conduction_bottom_at": "Γ", "least_direct_gap_eV": 5.18, "band_gap_with_spin_orbit_eV": 5.1, "least_direct_gap_with_spin_orbit_eV": 5.1}, "structure": {"cell": {"a": 5.448, "c": 10.641}, "sites": [["Ac", "2b", 0, 0, 0], ["Zr", "2c", "1/3", "2/3", 0.25], ["Sb", "2d", "2/3", "1/3", 0.25], ["O", "12i", 0.0155, 0.3818, 0.6449]], "relaxed_in": "r²SCAN", "starting_structure": "a calculated one from the Alexandria database"}, "ground_state": {"method": "r²SCAN", "program": "dft", "energy_above_hull_meV_per_atom": 35, "band_gap_eV": 4.12, "band_gap_with_spin_orbit_eV": 4.06, "magnetic_order": "none"}, "run_times": {"this_property": ["HSE06 single point, 2 runs (18 atoms): 11 s (18 k-points) and 26 s (32 k-points) on 16 vCPUs (Intel Xeon).", "HSE06+SOC single point (18 atoms, 18 k-points): 4.1 min on 32 vCPUs (Intel Xeon).", "Together these used 2.4 vCPU-hours."]}}